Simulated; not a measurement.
{"formula": "BaSr2Np3N8", "space_group": "R3m", "property": "relaxed structure and formation energy", "method": {"name": "r²SCAN", "program": "dft", "known_error": "On compounds of Pa to Cm in our tests, with or without rVV10, it missed over 50 measured formation enthalpies by 0.07 to 0.08 eV per atom and 147 volumes by 2.2% on average."}, "notes": ["A learned potential took the relaxation's first steps, and DFT finished it. No distortion of lower symmetry was looked for, except any that an order of spins or orbitals brings, so the crystal may be unstable against one.", "The values with spin–orbit coupling rest on a further run, with no atom moved and the spins started along c. All the others leave it out. With Pa to Cm we haven't tested the coupling's effect on the formation energy against measurement, and it can differ much between functionals and between programs.", "The hull is built from a list of measured and predicted phases of these elements, in the same method. Most of those were relaxed by a learned potential and then loosely by DFT, which in a few left the potential's cell as it was.", "In our tests the cohesive energies of Th to Cm missed by up to 1 eV per atom.", "A label such as Sr1 counts that element's sites, in the structure's order.", "The formation energy is relative to bcc Ba, fcc Sr (ferromagnetic in r²SCAN, unlike the real metal; the moments lower that metal by about 8 meV per Sr atom), α-Np and N₂ molecules.", "Our list of phases has no other structure of this formula, so none was compared.", "A partly filled 5f shell has several states in r²SCAN, and a calculation can end in one that is up to 0.1 eV per atom above the lowest, with another gap and another ranking of the magnetic orders.", "The moments on neptunium are the spins alone, without the orbital moment, which opposes the spin and is usually as large or larger. The real moments on neptunium, and their order, may be quite different, or they may vanish.", "Neptunium has no stable isotope, so this crystal is radioactive.", "With spin–orbit coupling a gap in r²SCAN is usually too narrow, so it needn't be nearer the real one than the gap without.", "r²SCAN can choose the wrong magnetic order, or give one to a crystal that really has none."], "caution": "Some of these results are doubtful; see the notes after them.", "structure": {"cell": {"a": 6.977, "c": 17.875}, "sites": [["Ba", "3a", 0, 0, 0], ["Sr", "3a", 0, 0, 0.2306], ["Sr", "3a", 0, 0, 0.6175], ["Np", "9b", 0.167, 0.833, 0.4513], ["N", "3a", 0, 0, 0.3899], ["N", "3a", 0, 0, 0.8435], ["N", "9b", 0.138, 0.862, 0.7267], ["N", "9b", 0.1918, 0.8082, 0.1763]], "relaxed_in": "r²SCAN", "before_relaxation": {"source": "a calculated one from the Alexandria database", "space_group": "R3m", "cell": {"a": 7, "c": 17.987}, "sites": [["Ba", "3a", 0, 0, 0], ["Sr", "3a", 0, 0, 0.2316], ["Sr", "3a", 0, 0, 0.6188], ["Np", "9b", 0.1669, 0.8331, 0.4526], ["N", "3a", 0, 0, 0.3924], ["N", "3a", 0, 0, 0.8438], ["N", "9b", 0.1378, 0.8622, 0.7279], ["N", "9b", 0.1919, 0.8081, 0.1777]]}}, "values": {"formation_energy_eV_per_atom": -1.24, "energy_above_hull_meV_per_atom": 22, "cohesive_energy_eV_per_atom": 5.31, "band_gap_eV": 1.1, "gap_is_direct": false, "least_direct_gap_eV": 1.16, "density_g_per_cm3": 7.51, "volume_Å3_per_atom": 17.94, "magnetic_order": "ferrimagnetic", "kind_of_order_is_decided_in_this_method": false, "net_moment_μB_per_formula_unit": 1.0, "formation_energy_with_spin_orbit_eV_per_atom": -1.289, "band_gap_with_spin_orbit_eV": 0.84, "dimensions_of_bonding": 3, "is_polar": true, "nearest_neighbours_Å": {"Np–N": 2.13, "Sr–N": 2.51, "Ba–N": 2.59}, "neighbours": {"Ba": "4 N (3 at 2.59 and 1 at 2.80 Å) [BaN₄ tetrahedron, angles 104 to 114°]", "Sr1": "4 N (3 at 2.51 and 1 at 2.85 Å) [SrN₄ tetrahedron, uneven bonds, angles 106 to 113°]", "Sr2": "6 N (3 at 2.57 and 3 at 2.58 Å)", "Np": "6 N at 2.13 to 2.30 Å and 4 Np (2 at 3.48 and 2 at 3.50 Å) [NpN₆ octahedron, angles 75 to 105°]", "N1": "3 Np at 2.30 Å and 1 Sr at 2.85 Å", "N2": "3 Np at 2.27 Å and 1 Ba at 2.80 Å", "N3": "2 Np at 2.13 Å (110° apart), 1 Sr at 2.57 Å and 1 Ba at 2.59 Å", "N4": "2 Np at 2.15 Å (109° apart) and 2 Sr at 2.51 and 2.58 Å"}, "shortest_distances_of_other_pairs_Å": {"Sr–Np": 3.59}, "lowest_mixture_of_other_formulas": [{"formula": "Sr2Np2N5", "space_group": "Ima2", "share_of_atoms": 0.643, "formation_energy_eV_per_atom": -1.306, "structure_is_from": "Alexandria"}, {"formula": "Ba3Np4N9", "space_group": "R-3m", "share_of_atoms": 0.198, "formation_energy_eV_per_atom": -1.346, "structure_is_by_analogy": true}, {"formula": "BaN2", "space_group": "C2/c", "share_of_atoms": 0.103, "formation_energy_eV_per_atom": -0.68, "structure_is_from": "the Materials Project"}, {"formula": "Np16N25", "space_group": "R3", "share_of_atoms": 0.056, "formation_energy_eV_per_atom": -1.52, "structure_is_by_analogy": true}], "energy_above_that_mixture_meV_per_atom": 22}, "notes_on_the_results": {"notes": ["Through its 4 N, Ba shares corners with 3 Sr and 9 Np. Through its 4 N, Sr1 shares corners with 3 Sr (Sr–N–Sr 109°) and 9 Np. Through its 6 N, Sr2 shares edges with 6 Np, and corners with 3 Ba and 3 Sr (Sr–N–Sr 109°). Through its 6 N, Np shares edges with 2 Sr and 4 Np, and corners with 3 Ba and 3 Sr.", "The magnetic order is undecided, since the lowest states are too close to rank with confidence.", "The band gap is indirect, from Γ to the zone-boundary point k = (0, 0.5, 1). Both edges of the gap belong to the majority spin. The least direct gap within one spin lies at the zone-boundary point k = (0.5, 0, 0.5). r²SCAN puts the filled 5f levels of neptunium too high and the empty ones too low, so the real gap may be much wider than r²SCAN's. Here k is in the reciprocal axes of the conventional cell."]}, "run_times": {"relaxation_and_ground_state": ["The learned potential PET-OMat, first guess at the structure, which DFT may not use (14 atoms): 7 s on 4 vCPUs (Intel Xeon).", "r²SCAN single point, 6 runs: from 18 s (14 atoms, 50 k-points, light settings) to 69 s (14 atoms, 50 k-points, spin-polarised) on 4 vCPUs (Intel Xeon), summing to 4.4 min.", "r²SCAN single point, 18 runs (spin-polarised): from 28 s (28 atoms, 25 k-points, light settings) to 3.0 min (28 atoms, 32 k-points, light settings) on 16 vCPUs, summing to 21 min.", "r²SCAN relaxation (14 atoms, 50 k-points, spin-polarised, 5 steps): 78 s on 16 vCPUs (Intel Xeon).", "r²SCAN single point with band energies, 2 runs (14 atoms, 196 k-points, spin-polarised): 82 s (bands at 15 k-points) and 88 s (bands at 70 k-points) on 16 vCPUs (Intel Xeon).", "r²SCAN single point with band energies (14 atoms, 3×3×3 k-mesh, bands at 18 k-points, spin-polarised): 77 s on 4 vCPUs (Intel Xeon).", "r²SCAN+SOC single point with band energies, 2 runs (14 atoms, 3×3×3 k-mesh): 63 s (bands at 18 k-points) and 6.4 min (with a search for the band edges over many further k-points) on 16 vCPUs (AMD EPYC).", "Together these used 8.9 vCPU-hours."]}}